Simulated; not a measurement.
{"formula": "CuAu3Zn8", "space_group": "Fmmm", "property": "relaxed structure and formation energy", "method": {"name": "r²SCAN", "program": "dft", "known_error": "On alloys and other crystals with few anions or none in our tests, it missed measured formation enthalpies by 0.05 eV per atom and volumes by 1.5% on average. Its competing phases and elements may have used any of our builds. Put on one zero, their energies agreed within 0.13 meV per atom in nine of ten, but about one magnetic run in fifty ended in another state."}, "notes": ["A learned potential took the relaxation's first steps, and DFT finished it. No distortion of lower symmetry was looked for, except any that an order of spins or orbitals brings, so the crystal may be unstable against one.", "The values with spin–orbit coupling rest on a further run, with no atom moved. All the others leave it out.", "The hull is built from a list of measured and predicted phases of these elements, in the same method. Most of those were relaxed by a learned potential and then loosely by DFT, which in a few left the potential's cell as it was.", "In our tests the cohesive energies of 22 transition metals missed by 0.4 eV per atom on average, and a compound carries its elements' errors in proportion.", "The states at the Fermi level are averaged over about 0.1 eV.", "A label such as Au1 counts that element's sites, in the structure's order.", "The formation energy is relative to fcc Cu, fcc Au and hcp Zn.", "Our list of phases has no other structure of this formula, so none was compared."], "structure": {"cell": {"a": 6.242, "b": 8.737, "c": 14.122}, "sites": [["Cu", "4a", 0, 0, 0], ["Au", "4b", 0, 0, 0.5], ["Au", "8f", 0.25, 0.25, 0.25], ["Zn", "16m", 0, 0.2441, 0.0948], ["Zn", "16n", 0.2351, 0, 0.1476]], "relaxed_in": "r²SCAN", "before_relaxation": {"source": "a calculated one from the Alexandria database", "space_group": "Fmmm", "cell": {"a": 6.275, "b": 8.817, "c": 14.54}, "sites": [["Cu", "4a", 0, 0, 0], ["Au", "4b", 0, 0, 0.5], ["Au", "8f", 0.25, 0.25, 0.25], ["Zn", "16m", 0, 0.244, 0.095], ["Zn", "16n", 0.2383, 0, 0.1478]]}}, "values": {"formation_energy_eV_per_atom": -0.129, "energy_above_hull_meV_per_atom": 51, "cohesive_energy_eV_per_atom": 2.29, "band_gap_eV": 0.0, "states_at_fermi_level_per_eV_per_atom": 0.31, "unenhanced_sommerfeld_coefficient_mJ_per_K2_per_mol_of_atoms": 0.74, "density_g_per_cm3": 10.16, "volume_Å3_per_atom": 16.04, "magnetic_order": "none", "formation_energy_with_spin_orbit_eV_per_atom": -0.138, "band_gap_with_spin_orbit_eV": 0.0, "states_at_fermi_level_with_spin_orbit_per_eV_per_atom": 0.31, "dimensions_of_bonding": 3, "is_polar": false, "nearest_neighbours_Å": {"Cu–Zn": 2.52, "Au–Zn": 2.61}, "neighbours": {"Cu": "8 Zn (4 at 2.52 and 4 at 2.55 Å) and 2 Au at 3.12 Å", "Au1": "8 Zn (4 at 2.61 and 4 at 2.66 Å) and 2 Cu at 3.12 Å", "Au2": "8 Zn (4 at 2.62 and 4 at 2.69 Å) and 2 Au at 3.12 Å", "Zn1": "1 Cu at 2.52 Å, 3 Au (1 at 2.61 and 2 at 2.69 Å) and 7 Zn at 2.68 to 3.12 Å", "Zn2": "1 Cu at 2.55 Å, 3 Au (2 at 2.62 and 1 at 2.66 Å) and 7 Zn (6 at 2.69 to 2.94 and 1 at 3.31 Å)"}, "lowest_mixture_of_other_formulas": [{"formula": "AuZn3", "space_group": "Pm-3n", "share_of_atoms": 0.422, "formation_energy_eV_per_atom": -0.18, "structure_is_from": "the Materials Project"}, {"formula": "Au2Zn3", "space_group": "Cmcm", "share_of_atoms": 0.361, "formation_energy_eV_per_atom": -0.211, "structure_is_from": "Alexandria"}, {"formula": "Cu5Zn8", "space_group": "I-43m", "share_of_atoms": 0.217, "formation_energy_eV_per_atom": -0.126, "structure_is_from": "the Materials Project"}], "energy_above_that_mixture_meV_per_atom": 51}, "notes_on_the_results": {"notes": ["No lower state came from starting with parallel spins."]}, "run_times": {"relaxation_and_ground_state": ["The learned potential PET-MAD, first guess at the structure, which DFT may not use (12 atoms): 13 s on 4 vCPUs (Intel Xeon).", "r²SCAN single point, 4 runs (12 atoms): from 21 s (48 k-points, spin-polarised) to 34 s (189 k-points, spin-polarised, light settings) on 4 vCPUs (Intel Xeon), summing to 1.7 min.", "r²SCAN single point (12 atoms, 504 k-points): 19 s on 16 vCPUs (Intel Xeon).", "r²SCAN relaxation, 2 runs (12 atoms, 5 steps): 9 s (245 k-points) and 11 s (504 k-points) on 16 vCPUs (AMD EPYC).", "r²SCAN single point with band energies (12 atoms, 240 k-points, bands at 195 k-points): 12 s on 16 vCPUs (AMD EPYC).", "r²SCAN single point with density of states (12 atoms, 96 k-points, 768-point k-mesh for the density of states): 8 s on 16 vCPUs (AMD EPYC).", "r²SCAN+SOC single point with density of states (12 atoms, 96 k-points, 768-point k-mesh for the density of states): 25 s on 16 vCPUs (AMD EPYC).", "Together these used 30 vCPU-minutes."]}}